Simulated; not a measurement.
{"fragment": "Ti(cyclo[CCHCHCHCH])", "formula": "TiC5H4", "covered_by": "Al*, 21 in the cell, or 15.3 a nm²", "face": "γ-TiAl(110)", "about": "Part of a network of reactions for the thermal atomic layer deposition of TiAl on itself. The slab was cut from the crystal at rev-vdW-DF2's lattice (a = 2.808, c = 4.064 Å), and is 8.4 Å thick, with its lowest 57% of atoms held and Al outermost. Its indices are those of the usual four-atom cell, whose a is √2 times that one. In rev-vdW-DF2 it had the lowest surface energy, by only 1 to 3%, of 8 endings of 5 low-index faces that aren't polar, each in its smallest cell, at chemical potentials midway between those of the film's equilibria with its two neighbouring solids. In rev-vdW-DF2's tests of this slab with Cl, CO and an adatom, a finer k-mesh than the energies' moved an energy of adsorption by up to 0.02 eV (1.3%), a wider cell (where the site was the same) by 0.02 eV (1.4%), and more held layers by 0.09 eV (6.0%), where the percentages are of those energies' mean size. The film is taken to be this form of the crystal, though it may grow in another, or be amorphous. The clean slab has no moment in rev-vdW-DF2, but r²SCAN+rVV10 has a magnetic state that is 5 meV an atom lower, which isn't used.", "method": "Plane-wave PAW DFT in our DFT code. rev-vdW-DF2 made the structures and vibrations, from starts that learned potentials proposed, and r²SCAN+rVV10, optB88-vdW and RPBE are single points on those structures. optB88-vdW is close kin to rev-vdW-DF2, so their agreement shows little. RPBE has no dispersion, so it binds large fragments too weakly, to the slab and to each other. A star marks what is adsorbed. Energies are electronic, with no zero-point energy unless they say so. PET-MAD ran with D3 dispersion. The slab is Al48Ti36, with its lowest 48 atoms held, in a cell of 1.37 nm² by 27.5 Å, with a dipole correction. Its k-mesh is 2×2 shifted for structures and 3×3 for energies, which are extrapolated from a Gaussian smearing of 0.2 eV. Each energy had a search for lower electronic states. rev-vdW-DF2's also tested for a magnet, and the other methods have spin only where it found one. In a bond or a structure the slab's atoms are marked (s) and the layer's (l), and z is from the slab's highest atom under the layer alone. Atoms count as bonded within 1.22 times the sum of their covalent radii plus 0.1 Å, and hollows of different stacking aren't told apart. Wavenumbers are with the slab held still, so by the reduced mass the stretch of a bond to one of its atoms is too low, by up to about half where that atom is much the lighter. The layer is held still too, so the stretch of a heavy atom's bond to one of its light atoms can be several times too low. The layer serves as the surface. Its atoms stay near their places in the lowest arrangement found in which all touch the slab, and none of the slab's moves by over about 1.8 Å. Each energy is taken against that layer alone. Whatever the equation names is added to the whole layer. Whether such a layer would form, or last at a process's temperature, isn't tested here.", "the_layer_alone_in_rev-vdW-DF2": {"copies_by_their_bonds": {"Al to 4 Al and 1 Ti": 12, "Al to 1 Al": 9}, "contacts_of_bonding_length_between_copies": {"Al–Al": 56}}, "known_errors": ["Against 9 binding energies of H, O and small molecules on Ru, Rh and Ir, derived from measurements, the mean absolute error was 0.33 eV (29% of the mean size) in rev-vdW-DF2, 0.49 (43%) in r²SCAN+rVV10, 0.33 (29%) in optB88-vdW and 0.29 (25%) in RPBE. In rev-vdW-DF2, all of them were too strong. RPBE's error is mostly that of NH₃ and two alkanes, which it binds too weakly or not at all. In rev-vdW-DF2, 7 differences between them of over 0.2 eV (0.61 on average) were 25% off, and 100% had the right sign. So rev-vdW-DF2 missed our pass mark (0.2 eV and 25%, with differences under 50% off and 85% right in sign). Trends between faces are barely tested. No measured case had a halogen, a precursor or a large ligand, or was on Mo or a compound.", "In all 26 whole reactions that were checked against tabulated enthalpies (of metal halides, carbonyls and RuO₄), all four methods put the way from the gaseous precursor to the film too far uphill, by a mean 1.6 to 1.9 eV a molecule (47% to 57% of the mean size). Their spread doesn't show this error, and how it's shared among the steps is unknown.", "That check is of clean faces. Among spectators only two values were checked, water's binding among O on Ru and CO's barrier to burning among O on Rh (with 0.44 of a layer, against the measured 0.5), and the mean absolute error was 0.18 eV (20% of the mean size) in rev-vdW-DF2, 0.33 (37%) in r²SCAN+rVV10, 0.18 (21%) in optB88-vdW and 0.27 (30%) in RPBE. These are too few for a pass.", "A lower arrangement may exist. A fragment that is no step's reactant has seldom had such a start.", "Of 161 random states and tops on covered faces, a search twice as long from another seed found one lower by over 0.1 eV for 29 (18%), by 1.12 eV at most, and only a higher one for 25. It found one for 1 of the 2 that had none.", "In 14 random cases with no spin in the narrower cells, VASP's r²SCAN+rVV10 gave the saddles' heights over their two ends within 0.008 eV of this program's on average (1.0% of their mean size), and 0.04 eV at worst."], "search": "The learned potential PET-MAD relaxed 112 starts, and then 96 changes to the lowest. Another learned potential relaxed the lowest again, with more starts. DFT relaxed 5 of the proposed structures.", "reaction": "Ti(solid) + 5 CH4(g) → Ti(cyclo[CCHCHCHCH])* + 8 H2(g)", "its_energy_eV": {"covered": {"rev-vdW-DF2": 3.85, "r²SCAN+rVV10": 4.62, "optB88-vdW": 3.66, "RPBE": 5.2, "range": "1.54 eV, 36% of their mean size (0.96 eV without RPBE)", "signs": "agree"}, "clean": {"rev-vdW-DF2": 4.63, "r²SCAN+rVV10": 5.26, "optB88-vdW": 4.58, "RPBE": 5.77}}, "rise_from_the_clean_face_eV": {"rev-vdW-DF2": -0.78, "r²SCAN+rVV10": -0.64, "optB88-vdW": -0.92, "RPBE": -0.57, "range": "0.35 eV, 48% of their mean size (0.28 eV without RPBE)", "signs": "agree"}, "in_rev-vdW-DF2": {"bonded": "Ti to 6 Al; C to 1 Al", "bonded_on_the_clean_face": "Ti to 4 Al and 1 Ti; C to 1 Al", "bonds_to_the_slab_Å": {"Ti1–Al(l)": [2.69, 2.75, 2.77, 2.82, 2.83, 3.16], "C2–Al(l)": [1.99]}, "own_bonds_Å": {"Ti1–C2": 2.38, "Ti1–C3": 2.36, "C2–C3": 1.44, "Ti1–C5": 2.36, "C3–C5": 1.42, "Ti1–C7": 2.35, "C5–C7": 1.42, "Ti1–C9": 2.34, "C2–C9": 1.44, "C7–C9": 1.43}, "bader_charge_e": -0.16, "bader_charges_e": {"Ti1": 1.09, "C2": -0.78, "C3": -0.16, "C5": -0.15, "C7": -0.16, "C9": -0.18}, "work_function_eV": {"the_layer_alone": 4.4, "with_it": 4.2}, "structure_Å": "Ti1 0.00 0.00 3.55; C2 1.06 -2.00 4.27; C3 -0.24 -1.94 4.88; H4 -1.05 -2.65 4.71; C5 -0.30 -0.82 5.75; H6 -1.17 -0.51 6.34; C7 0.95 -0.15 5.69; H8 1.23 0.73 6.27; C9 1.78 -0.88 4.79; H10 2.84 -0.66 4.60; Al(l) -2.03 2.33 2.91; Al(l) 0.73 2.65 3.40; Al(l) -2.65 -0.44 2.89; Al(l) 2.35 0.81 2.19; Al(l) -0.44 -1.76 1.39; Al(l) -0.36 1.06 1.11; Al(l) 1.58 -3.32 2.86"}, "doubts": ["Some of these results are doubtful; see the notes after them."], "notes_on_the_results": {"doubts": ["Ti(cyclo[CCHCHCHCH])* moves distant atoms of the slab or the layer by up to 0.53 Å, so its energy may include a change of the face itself."]}, "run_times": ["a search for a fragment's layers with the learned potential PET-MAD (114 atoms): 3,559 s on 16 vCPUs (AMD EPYC).", "anneals by molecular dynamics, and relaxations with a learned potential, and not DFT (105 atoms): 98 s on one shared H100.", "relaxations with a learned potential, and not DFT, 2 runs (105 to 115 atoms): 1 to 39 s each on one shared H100.", "rev-vdW-DF2 relaxation of a slab in our DFT code, 10 runs (105 to 115 atoms): 56 to 1,164 s each on 16 vCPUs (AMD EPYC, Intel Xeon).", "rev-vdW-DF2 single point on a slab in our DFT code, with a search for lower electronic states, 4 runs (105 to 115 atoms): 67 to 637 s each on 16 vCPUs (AMD EPYC, Intel Xeon).", "a search for a fragment's poses with the learned potential PET-MAD (115 atoms): 1,292 s on 16 vCPUs (AMD EPYC).", "r²SCAN+rVV10 single point on a slab in our DFT code, with a search for lower electronic states, 2 runs (105 to 115 atoms): 162 to 319 s each on 16 vCPUs (AMD EPYC, Intel Xeon).", "optB88-vdW single point on a slab in our DFT code, with a search for lower electronic states, 2 runs (105 to 115 atoms): 51 to 55 s each on 16 vCPUs (AMD EPYC).", "RPBE single point on a slab in our DFT code, with a search for lower electronic states, 2 runs (105 to 115 atoms): 33 to 160 s each on 16 vCPUs (AMD EPYC, Intel Xeon).", "rev-vdW-DF2 force constants of an adsorbate by finite differences in our DFT code, 2 runs (115 atoms): 780 to 1,030 s each on 16 vCPUs (Intel Xeon)."]}